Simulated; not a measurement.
{"formula": "C14H20N4S", "space_group": "P2_1", "property": "orbital make-up of the electronic states", "method": {"name": "r²SCAN+rVV10, with Löwdin's projections of the states", "program": "our DFT code", "known_error": "In our tests on 61 crystals, our DFT code and VASP agreed within 0.05 eV on a centre and 1 point on a share nine times in ten, but another choice of orbitals often changes a share by 10 to 60% of itself, and typically moves a centre by 0.1 eV, or by 0.3 for an early metal's d and 0.7 for a metal's p."}, "notes": ["Our DFT code projects the states on free atoms' orbitals, made orthogonal by Löwdin's method, and our own script averages over energy, so counts and shares are approximate.", "A shell's centre is the mean energy of the middle 80% of its filled states, over all its element's atoms, and its marks are the means around their 10% and 90% points. Its count includes its share of the bonds, so a formally empty shell has one too.", "Energies are from the valence-band top, and states are counted down to −12 eV. A shell may have gaps between its marks, so its centre is a mean and needn't be a level. Weight in a distant band can pull a mark far out, and the centre too.", "The shares of the highest filled and the lowest empty state are means over any states that are degenerate with them. Those within 0.3 eV can differ, since a flatter band nearby can outweigh that state.", "The rest of the states lies in shells that aren't named, such as most elements' outer s, or in no orbital, as between the atoms.", "The remaining notes are on the crystal's structure and ground state.", "In a crystal of molecules, the gap in r²SCAN+rVV10 was typically 35 to 45% narrower than by G₀W₀ in our tests."], "caution": "Some of these results are doubtful; see the notes after them.", "values": {"filled_shells": {"C 2p": {"electrons_per_atom": 2.8, "centre_eV": -5.55, "lower_mark_eV": -9.5, "upper_mark_eV": -2.5}, "H 1s": {"electrons_per_atom": 0.7, "centre_eV": -5.92, "lower_mark_eV": -10.4, "upper_mark_eV": -3.3}, "N 2p": {"electrons_per_atom": 3.3, "centre_eV": -5.01, "lower_mark_eV": -10.3, "upper_mark_eV": -0.6}, "S 3p": {"electrons_per_atom": 4.5, "centre_eV": -1.01, "lower_mark_eV": -5.0, "upper_mark_eV": -0.1}}, "shares_within_0.3_eV_of_the_valence_band_top_percent": {"S 3p": 61, "N 2p": 21, "C 2p": 14, "H 1s": 2, "the rest": 2}, "shares_within_0.3_eV_of_the_conduction_band_bottom_percent": {"C 2p": 54, "N 2p": 36, "H 1s": 3, "S 3p": 3, "the rest": 4}, "shares_of_the_highest_filled_state_percent": {"S 3p": 61, "N 2p": 20, "C 2p": 16, "H 1s": 1, "the rest": 2}, "shares_of_the_lowest_empty_state_percent": {"C 2p": 50, "N 2p": 39, "S 3p": 4, "H 1s": 3, "the rest": 4}}, "structure": {"cell": {"a": 8.355, "b": 4.691, "c": 17.418, "beta": 92.07}, "sites": [["C", "2a", 0.0096, -0.0186, 0.3475], ["C", "2a", 0.0683, 0.0995, 0.425], ["C", "2a", 0.081, 0.2748, 0.236], ["C", "2a", 0.1465, 0.6509, 0.9752], ["C", "2a", 0.2387, 0, 0.4453], ["C", "2a", 0.24, 0.2254, 0.8105], ["C", "2a", 0.2583, 0.4359, 0.8718], ["C", "2a", 0.2795, 0.8271, 0.988], ["C", "2a", 0.2811, 0.9677, 0.3027], ["C", "2a", 0.3, 0.1159, 0.5225], ["C", "2a", 0.3472, 0.0803, 0.3798], ["C", "2a", 0.3647, 0.1757, 0.7536], ["C", "2a", 0.3969, 0.6006, 0.8804], ["C", "2a", 0.4066, 0.7995, 0.9395], ["H", "2a", 0.0135, 0.5363, 0.5305], ["H", "2a", 0.008, 0.7476, 0.349], ["H", "2a", 0.0198, 0.1285, 0.8476], ["H", "2a", 0.0457, 0.6651, 0.0127], ["H", "2a", 0.0665, 0.3331, 0.4219], ["H", "2a", 0.1102, 0.5558, 0.6681], ["H", "2a", 0.2239, 0.0489, 0.569], ["H", "2a", 0.2364, 0.7656, 0.4487], ["H", "2a", 0.2802, 0.7341, 0.3025], ["H", "2a", 0.2806, 0.978, 0.0352], ["H", "2a", 0.3018, 0.3493, 0.5219], ["H", "2a", 0.3284, 0.0047, 0.7146], ["H", "2a", 0.3519, 0.0386, 0.2552], ["H", "2a", 0.3573, 0.3135, 0.3767], ["H", "2a", 0.3832, 0.3703, 0.7204], ["H", "2a", 0.422, 0.0425, 0.5363], ["H", "2a", 0.4681, -0.0037, 0.391], ["H", "2a", 0.4797, 0.1208, 0.782], ["H", "2a", 0.4965, 0.5759, 0.8429], ["H", "2a", 0.5133, 0.9296, 0.9471], ["N", "2a", 0.068, 0.8829, 0.7559], ["N", "2a", 0.1062, 0.082, 0.8076], ["N", "2a", 0.1184, 0.0663, 0.288], ["N", "2a", 0.1354, 0.4604, 0.919], ["S", "2a", 0.21, 0.3847, 0.1683]], "relaxed_in": "r²SCAN+rVV10", "starting_structure": "a measured one from the Crystallography Open Database"}, "ground_state": {"method": "r²SCAN+rVV10", "program": "our DFT code", "energy_above_hull_meV_per_atom": 169, "magnetic_order": "none"}, "notes_on_the_results": {"notes": ["What a shell has below the lowest energy that is counted, as in the 2s bands of N, O and F, is left out, so its count can be short. That limit may run through a band here, so the marks and centres of H 1s and N 2p may depend on it."]}, "run_times": {"this_property": ["Our DFT code, r²SCAN+rVV10 single point with density of states (78 atoms, 54 k-points, 336-point k-mesh for the density of states): 4.8 min on 16 vCPUs (AMD EPYC)."]}}